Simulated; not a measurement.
{"formula": "Mg2Rh5ZnP2", "space_group": "P4/mbm", "property": "Bader charges", "method": {"name": "r²SCAN, with Bader's analysis of the density", "program": "our DFT code", "known_error": "In our tests on over 100 crystals, our DFT code's and VASP's mean charges of an element differed by 0.01 e in the median, and by about 0.3 e at most, in perchlorates, where our DFT code's match a calculation with all the electrons."}, "notes": ["A Bader charge is not an oxidation state: in a salt it's usually smaller, and in an alloy it also counts how the atoms share the space.", "Our own script averages the atoms' charges, and gives any maximum of the density on a bond between two like atoms of a non-metal or metalloid to those atoms.", "Electrons between the atoms, as in an electride, count as an atom's unless the density has a maximum there."], "values": {"mean_charges_e": {"Mg": 1.65, "Rh": -0.62, "Zn": 0.27, "P": -0.23}, "mean_basin_volumes_Å3": {"Mg": 5.6, "Rh": 18.7, "Zn": 12.6, "P": 13.0}}, "structure": {"cell": {"a": 9.349, "c": 3.274}, "sites": [["Mg", "4g", 0.1714, 0.6714, 0], ["Rh", "2c", 0, 0.5, 0.5], ["Rh", "8j", 0.0734, 0.2094, 0.5], ["Zn", "2a", 0, 0, 0], ["P", "4g", 0.3695, 0.8695, 0]], "relaxed_in": "r²SCAN", "starting_structure": "a calculated one from the Alexandria database"}, "ground_state": {"method": "r²SCAN", "program": "our DFT code", "energy_above_hull_meV_per_atom": 0, "magnetic_order": "none"}, "run_times": {"this_property": ["Our DFT code, r²SCAN single point with Bader charges (20 atoms, 324 k-points): 32 s on 16 vCPUs (Intel Xeon)."]}}